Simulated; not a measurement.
{"formula": "HfMnPt6", "space_group": "P4/mmm", "property": "plasma frequency and Fermi velocity", "method": {"name": "r²SCAN", "program": "The DFT code and BoltzTraP2 26.3.1", "known_error": "In our tests on 28 metals, its plasma frequencies missed the measured ones by 13% in the median and were mostly too high, most of all in the magnets Fe and FeSn, at 1.7 and 2.6 times the measured."}, "notes": ["BoltzTraP2 interpolated the bands from 400 irreducible k-points. The sums over the Fermi surface are at 300 K, without spin–orbit coupling. The plasma frequency is Drude's, unscreened. All electrons are taken to have one mean free path λ, which isn't calculated. Correlations that make electrons heavier are left out.", "These are the figures of the magnetic order that is given, and can change much with that order.", "The remaining notes are on the crystal's structure and ground state.", "r²SCAN can give a metal moments that are too large, or that the real one lacks, and can choose the wrong order."], "values": {"plasma_frequency_eV": 4.6, "rms_fermi_velocity_1e5_m_per_s": 4.33, "resistivity_times_mean_free_path_1e-16_ohm_m2": 11.4, "lowest_plasma_frequency_eV": 4.07, "highest_plasma_frequency_eV": 4.84, "resistivity_times_mean_free_path_along_best_axis_1e-16_ohm_m2": 10.5, "resistivity_times_mean_free_path_along_worst_axis_1e-16_ohm_m2": 13.6, "spin_polarisation_of_current_percent": 7}, "structure": {"cell": {"a": 3.968, "c": 7.897}, "sites": [["Hf", "1a", 0, 0, 0], ["Mn", "1b", 0, 0, 0.5], ["Pt", "1c", 0.5, 0.5, 0], ["Pt", "1d", 0.5, 0.5, 0.5], ["Pt", "4i", 0, 0.5, 0.2526]], "relaxed_in": "r²SCAN", "starting_structure": "a calculated one from the Alexandria database"}, "ground_state": {"method": "r²SCAN", "program": "dft", "energy_above_hull_meV_per_atom": 0, "magnetic_order": "ferromagnetic"}, "notes_on_the_results": {"notes": ["The plasma frequency is 4.84 eV in the ab plane and 4.07 along c, with a root mean square of 4.60.", "The resistivity times λ is 10.5 × 10⁻¹⁶ Ω m² in the ab plane and 13.6 along c, with a harmonic mean of 11.4.", "The mean plasma frequency is 3.36 eV for the majority spin and 3.14 eV for the minority spin, which add in squares. In these sums the two spins have 0.35 and 0.32 states per eV and atom, with root-mean-square velocities of 4.38 and 4.27 × 10⁵ m/s. With one relaxation time, the current's spin polarisation is 7%, in favour of the majority spin."]}, "run_times": {"this_property": ["r²SCAN single point with band energies, 5 runs (8 atoms, 784 k-points, spin-polarised): from 16 s (bands at 72 k-points) to 32 s (bands at 320 k-points) on 16 vCPUs (AMD EPYC), summing to 2.0 min.", "BoltzTraP2, band interpolation and Boltzmann transport, 3 runs (8 atoms, 17 bands): from 15 s (72 irreducible k-points) to 18 s (400 irreducible k-points) on 4 vCPUs (AMD EPYC), summing to 50 s.", "Together these used 35 vCPU-minutes."]}}